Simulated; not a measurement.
{"formula": "TlNpF5", "space_group": "Immm", "property": "altermagnetism and spin splitting", "method": {"name": "r²SCAN+U (U = 1 eV on Np)", "program": "dft", "known_error": "Its classing of a given order agreed with a second analysis for all 137 antiferromagnets in our tests, so it is as sure as the calculated order and structure."}, "notes": ["These values belong to the calculated collinear order, which may well not be the real one, and another order would have others.", "The values leave out spin–orbit coupling.", "The remaining notes are on the crystal's structure and ground state.", "The moments on neptunium are the spins alone, without the orbital moment, which opposes the spin and is usually as large or larger. The real moments on neptunium, and their order, may be quite different, or they may vanish.", "With spin–orbit coupling a gap in r²SCAN+U is usually too narrow, so it needn't be nearer the real one than the gap without.", "r²SCAN+U can choose the wrong magnetic order, or give one to a crystal that really has none."], "structure": {"cell": {"a": 4.545, "b": 7.777, "c": 9.645}, "sites": [["Tl", "2a", 0, 0, 0], ["Np", "2c", 0.5, 0.5, 0], ["F", "2d", 0.5, 0, 0.5], ["F", "4h", 0, 0.2763, 0.5], ["F", "4i", 0, 0, 0.2806]], "relaxed_in": "r²SCAN+U (U = 1 eV on Np)", "starting_structure": "a calculated one from the Alexandria database"}, "values": {"is_altermagnet": false, "largest_spin_moment_within_a_sphere_μB": 2.53}, "ground_state": {"method": "r²SCAN+U", "program": "dft", "energy_above_hull_meV_per_atom": 107, "magnetic_order": "antiferromagnetic"}, "notes_on_the_results": {"notes": ["In the calculated order, spins are opposed in all of the Np–Np pairs at 4.55 Å. The real crystal's pattern can be another.", "It isn't an altermagnet, since a translation takes one spin's atoms to the other's, which makes the two spins' bands the same at every k-point. None of the orders that were searched is one.", "The remaining notes are on the crystal's structure and ground state.", "The crystal lies 107 meV per atom above another structure of this formula, one built by analogy with a form of TlThF₅, in space group P2_1/c."]}}